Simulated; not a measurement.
{"formula": "AgVO3", "space_group": "C2/c", "property": "Bader charges", "method": {"name": "r²SCAN, with Bader's analysis of the density", "program": "our DFT code", "known_error": "In our tests on over 100 crystals, our DFT code's and VASP's mean charges of an element differed by 0.01 e in the median, and by about 0.3 e at most, in perchlorates, where our DFT code's match a calculation with all the electrons."}, "notes": ["Sites are numbered by element in the order of the structure's list, and are given only where an element's atoms differ by 0.05 e or more.", "A Bader charge is not an oxidation state: in a salt it's usually smaller, and in an alloy it also counts how the atoms share the space.", "Our own script averages the atoms' charges, and gives any maximum of the density on a bond between two like atoms of a non-metal or metalloid to those atoms.", "The remaining notes are on the crystal's structure and ground state.", "r²SCAN puts Cu's and Ag's filled d levels too high, so such a compound's gap is typically 0.8 to 1.5 eV too narrow, and can close."], "caution": "The crystal's structure or ground state is in some doubt; see the notes after the results.", "values": {"mean_charges_e": {"Ag": 0.79, "V": 2.25, "O": -1.01}, "charges_of_unlike_sites_e": {"Ag1": 0.82, "Ag2": 0.76, "O1": -0.97, "O2": -0.97, "O3": -1.1}, "mean_basin_volumes_Å3": {"Ag": 18.4, "V": 7.7, "O": 15.3}}, "structure": {"cell": {"a": 10.722, "b": 9.977, "c": 5.771, "beta": 110.77}, "sites": [["Ag", "4e", 0, 0.0881, 0.25], ["Ag", "4e", 0, 0.759, 0.25], ["V", "8f", 0.1849, 0.4167, 0.2339], ["O", "8f", 0.1305, 0.2628, 0.1414], ["O", "8f", 0.1492, 0.0815, 0.6573], ["O", "8f", 0.1313, 0.4674, 0.48]], "relaxed_in": "r²SCAN", "starting_structure": "a measured one from the Crystallography Open Database"}, "ground_state": {"method": "r²SCAN", "program": "our DFT code", "energy_above_hull_meV_per_atom": 5, "magnetic_order": "none"}, "notes_on_the_results": {"notes": ["The remaining notes are on the crystal's structure and ground state.", "The crystal's relaxation moved far from the starting structure.", "The crystal lies 5 meV per atom above another structure of this formula, one from the Materials Project in space group Cm."]}, "run_times": {"this_property": ["Our DFT code, r²SCAN single point with Bader charges (20 atoms, 144 k-points): 14 s on 16 vCPUs (AMD EPYC)."]}}